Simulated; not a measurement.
{"series": "Core levels after adsorption of InI3 on the metals, nitrides and oxides that meet in selective deposition", "what_changes": "the surface", "about": "These values are gathered from the members' own records, and the series may have further members that aren't given here. A pair of members is compared in the methods that have both. The methods disagree on it if two put it in opposite orders, each by more than any stated margin, and it's otherwise too close to tell if one is within that margin. Signs are counted likewise. A percentage is null where the mean size is within the margin. Agreement between methods doesn't show that they're right.", "quantities": [{"quantity": "In 3d5/2 binding energy from the clean face's vacuum level, in eV", "methods_and_checks": ["Plane-wave PAW DFT in VASP 6.6.1, as the difference of total energies with and without a core hole, corrected on a surface for the hole's periodic images. Each functional takes the same structure, which r²SCAN+rVV10 in our DFT code relaxed, mostly from a learned potential's proposal. Each element's binding energies are tied to one measured line, so the functionals' agreement on their size shows little, and it's their changes between members that test them. The runs have a frozen core, and on our test molecules r²SCAN's 2p shifts of Al, Si, P and S were on average 6 to 7% larger than all-electron PySCF's, by up to 0.6 eV, and some metals' were off by as large a share or more. A small shift whose initial- and final-state parts nearly cancel can be off by a larger one. A member with unlike atoms of an element gives the sort that its note names. Unless the quantity names an element, that atom can be of another element from one member to the next, as the one that binds comes first. Outside metals each face has its own zero, its vacuum level, so a change of binding energy between faces includes that of their potentials, and spectra wouldn't show it as it stands. Members can differ in their site and coverage, and their own records have the known errors."], "members": [{"member": "hydroxylated α-Al₂O₃(0001), with 15.3 bridging OH per nm²", "note": "3d5/2 of In in InI3, bonded to 3 I, and to 3 O of the surface; its sort is unchecked against measurements", "r²SCAN": 449.19, "HSE06": 449.19, "PBEsol": 449.02}, {"member": "α-cristobalite SiO₂(101) with 4.9 single silanols per nm²", "note": "3d5/2 of In in InI3, bonded to 3 I, and to O of the surface; its sort is unchecked against measurements", "r²SCAN": 451.37, "HSE06": 451.39, "PBEsol": 451.21}], "agreement": {"margin": 0.1, "all methods": {"on_each_member's_sign": {"agree": 2, "disagree": 0}, "on_each_pair's_order": {"agree": 1, "disagree": 0}}, "HSE06 against r²SCAN": {"on_each_member's_sign": {"agree": 2, "disagree": 0}, "on_each_pair's_order": {"agree": 1, "disagree": 0}, "mean_difference": 0.01, "mean_absolute_difference_as_percent_of_the_mean_size": 0.0, "mean_absolute_difference_in_changes_between_members_as_percent_of_their_mean_size": 0.9}, "PBEsol against r²SCAN": {"on_each_member's_sign": {"agree": 2, "disagree": 0}, "on_each_pair's_order": {"agree": 1, "disagree": 0}, "mean_difference": -0.165, "mean_absolute_difference_as_percent_of_the_mean_size": 0.0, "mean_absolute_difference_in_changes_between_members_as_percent_of_their_mean_size": 0.5}}}, {"quantity": "shift from free InI3's In bonded to 3 I, in eV", "methods_and_checks": ["Plane-wave PAW DFT in VASP 6.6.1, as the difference of total energies with and without a core hole, corrected on a surface for the hole's periodic images. Each functional takes the same structure, which r²SCAN+rVV10 in our DFT code relaxed, mostly from a learned potential's proposal. Each element's binding energies are tied to one measured line, so the functionals' agreement on their size shows little, and it's their changes between members that test them. The runs have a frozen core, and on our test molecules r²SCAN's 2p shifts of Al, Si, P and S were on average 6 to 7% larger than all-electron PySCF's, by up to 0.6 eV, and some metals' were off by as large a share or more. A small shift whose initial- and final-state parts nearly cancel can be off by a larger one. A member with unlike atoms of an element gives the sort that its note names. Unless the quantity names an element, that atom can be of another element from one member to the next, as the one that binds comes first. Outside metals each face has its own zero, its vacuum level, so a change of binding energy between faces includes that of their potentials, and spectra wouldn't show it as it stands. Members can differ in their site and coverage, and their own records have the known errors."], "members": [{"member": "hydroxylated α-Al₂O₃(0001), with 15.3 bridging OH per nm²", "note": "3d5/2 of In in InI3, bonded to 3 I, and to 3 O of the surface; counted from free InI3's In bonded to 3 I; its sort is unchecked against measurements", "r²SCAN": -3.23, "HSE06": -3.28, "PBEsol": -3.26}, {"member": "α-cristobalite SiO₂(101) with 4.9 single silanols per nm²", "note": "3d5/2 of In in InI3, bonded to 3 I, and to O of the surface; counted from free InI3's In bonded to 3 I; its sort is unchecked against measurements", "r²SCAN": -1.05, "HSE06": -1.08, "PBEsol": -1.07}], "agreement": {"margin": 0.1, "all methods": {"on_each_member's_sign": {"agree": 2, "disagree": 0}, "on_each_pair's_order": {"agree": 1, "disagree": 0}}, "HSE06 against r²SCAN": {"on_each_member's_sign": {"agree": 2, "disagree": 0}, "on_each_pair's_order": {"agree": 1, "disagree": 0}, "mean_difference": -0.04, "mean_absolute_difference_as_percent_of_the_mean_size": 1.9, "mean_absolute_difference_in_changes_between_members_as_percent_of_their_mean_size": 0.9}, "PBEsol against r²SCAN": {"on_each_member's_sign": {"agree": 2, "disagree": 0}, "on_each_pair's_order": {"agree": 1, "disagree": 0}, "mean_difference": -0.025, "mean_absolute_difference_as_percent_of_the_mean_size": 1.2, "mean_absolute_difference_in_changes_between_members_as_percent_of_their_mean_size": 0.5}}}, {"quantity": "I 3d5/2 binding energy from the clean face's vacuum level, in eV", "methods_and_checks": ["Plane-wave PAW DFT in VASP 6.6.1, as the difference of total energies with and without a core hole, corrected on a surface for the hole's periodic images. Each functional takes the same structure, which r²SCAN+rVV10 in our DFT code relaxed, mostly from a learned potential's proposal. Each element's binding energies are tied to one measured line, so the functionals' agreement on their size shows little, and it's their changes between members that test them. The runs have a frozen core, and on our test molecules r²SCAN's 2p shifts of Al, Si, P and S were on average 6 to 7% larger than all-electron PySCF's, by up to 0.6 eV, and some metals' were off by as large a share or more. A small shift whose initial- and final-state parts nearly cancel can be off by a larger one. A member with unlike atoms of an element gives the sort that its note names. Unless the quantity names an element, that atom can be of another element from one member to the next, as the one that binds comes first. Outside metals each face has its own zero, its vacuum level, so a change of binding energy between faces includes that of their potentials, and spectra wouldn't show it as it stands. Members can differ in their site and coverage, and their own records have the known errors."], "members": [{"member": "hydroxylated α-Al₂O₃(0001), with 15.3 bridging OH per nm²", "note": "3d5/2 of I in InI3, bonded to In; its sort is unchecked against measurements", "r²SCAN": 623.25, "HSE06": 623.24, "PBEsol": 623.34}, {"member": "α-cristobalite SiO₂(101) with 4.9 single silanols per nm²", "note": "3d5/2 of I in InI3, bonded to In; its sort is unchecked against measurements", "r²SCAN": 625.51, "HSE06": 625.53, "PBEsol": 625.53}], "agreement": {"margin": 0.1, "all methods": {"on_each_member's_sign": {"agree": 2, "disagree": 0}, "on_each_pair's_order": {"agree": 1, "disagree": 0}}, "HSE06 against r²SCAN": {"on_each_member's_sign": {"agree": 2, "disagree": 0}, "on_each_pair's_order": {"agree": 1, "disagree": 0}, "mean_difference": 0.005, "mean_absolute_difference_as_percent_of_the_mean_size": 0.0, "mean_absolute_difference_in_changes_between_members_as_percent_of_their_mean_size": 1.3}, "PBEsol against r²SCAN": {"on_each_member's_sign": {"agree": 2, "disagree": 0}, "on_each_pair's_order": {"agree": 1, "disagree": 0}, "mean_difference": 0.055, "mean_absolute_difference_as_percent_of_the_mean_size": 0.0, "mean_absolute_difference_in_changes_between_members_as_percent_of_their_mean_size": 3.1}}}, {"quantity": "shift from free InI3's I bonded to In, in eV", "methods_and_checks": ["Plane-wave PAW DFT in VASP 6.6.1, as the difference of total energies with and without a core hole, corrected on a surface for the hole's periodic images. Each functional takes the same structure, which r²SCAN+rVV10 in our DFT code relaxed, mostly from a learned potential's proposal. Each element's binding energies are tied to one measured line, so the functionals' agreement on their size shows little, and it's their changes between members that test them. The runs have a frozen core, and on our test molecules r²SCAN's 2p shifts of Al, Si, P and S were on average 6 to 7% larger than all-electron PySCF's, by up to 0.6 eV, and some metals' were off by as large a share or more. A small shift whose initial- and final-state parts nearly cancel can be off by a larger one. A member with unlike atoms of an element gives the sort that its note names. Unless the quantity names an element, that atom can be of another element from one member to the next, as the one that binds comes first. Outside metals each face has its own zero, its vacuum level, so a change of binding energy between faces includes that of their potentials, and spectra wouldn't show it as it stands. Members can differ in their site and coverage, and their own records have the known errors."], "members": [{"member": "hydroxylated α-Al₂O₃(0001), with 15.3 bridging OH per nm²", "note": "3d5/2 of I in InI3, bonded to In; counted from free InI3's I bonded to In; its sort is unchecked against measurements", "r²SCAN": -3.08, "HSE06": -3.11, "PBEsol": -3.02}, {"member": "α-cristobalite SiO₂(101) with 4.9 single silanols per nm²", "note": "3d5/2 of I in InI3, bonded to In; counted from free InI3's I bonded to In; its sort is unchecked against measurements", "r²SCAN": -0.82, "HSE06": -0.81, "PBEsol": -0.82}], "agreement": {"margin": 0.1, "all methods": {"on_each_member's_sign": {"agree": 2, "disagree": 0}, "on_each_pair's_order": {"agree": 1, "disagree": 0}}, "HSE06 against r²SCAN": {"on_each_member's_sign": {"agree": 2, "disagree": 0}, "on_each_pair's_order": {"agree": 1, "disagree": 0}, "mean_difference": -0.01, "mean_absolute_difference_as_percent_of_the_mean_size": 1.0, "mean_absolute_difference_in_changes_between_members_as_percent_of_their_mean_size": 1.8}, "PBEsol against r²SCAN": {"on_each_member's_sign": {"agree": 2, "disagree": 0}, "on_each_pair's_order": {"agree": 1, "disagree": 0}, "mean_difference": 0.03, "mean_absolute_difference_as_percent_of_the_mean_size": 1.5, "mean_absolute_difference_in_changes_between_members_as_percent_of_their_mean_size": 2.7}}}, {"quantity": "shift from the substrate's own line, of a surface atom that the species has changed, in eV", "methods_and_checks": ["Plane-wave PAW DFT in VASP 6.6.1, as the difference of total energies with and without a core hole, corrected on a surface for the hole's periodic images. Each functional takes the same structure, which r²SCAN+rVV10 in our DFT code relaxed, mostly from a learned potential's proposal. Each element's binding energies are tied to one measured line, so the functionals' agreement on their size shows little, and it's their changes between members that test them. The runs have a frozen core, and on our test molecules r²SCAN's 2p shifts of Al, Si, P and S were on average 6 to 7% larger than all-electron PySCF's, by up to 0.6 eV, and some metals' were off by as large a share or more. A small shift whose initial- and final-state parts nearly cancel can be off by a larger one. A member with unlike atoms of an element gives the sort that its note names. Unless the quantity names an element, that atom can be of another element from one member to the next, as the one that binds comes first. Outside metals each face has its own zero, its vacuum level, so a change of binding energy between faces includes that of their potentials, and spectra wouldn't show it as it stands. Members can differ in their site and coverage, and their own records have the known errors."], "members": [{"member": "hydroxylated α-Al₂O₃(0001), with 15.3 bridging OH per nm²", "note": "1s of surface O bonded to H and 2 Al, and to In of the species; its sort is unchecked against measurements", "r²SCAN": 1.57, "HSE06": 1.59, "PBEsol": 1.43}, {"member": "α-cristobalite SiO₂(101) with 4.9 single silanols per nm²", "note": "1s of surface O bonded to H and Si, and to In of the species; its sort is unchecked against measurements", "r²SCAN": 1.11, "HSE06": 1.13, "PBEsol": 1.02}], "agreement": {"margin": 0.1, "all methods": {"on_each_member's_sign": {"agree": 2, "disagree": 0}, "on_each_pair's_order": {"agree": 1, "disagree": 0}}, "HSE06 against r²SCAN": {"on_each_member's_sign": {"agree": 2, "disagree": 0}, "on_each_pair's_order": {"agree": 1, "disagree": 0}, "mean_difference": 0.02, "mean_absolute_difference_as_percent_of_the_mean_size": 1.5, "mean_absolute_difference_in_changes_between_members_as_percent_of_their_mean_size": 0.0}, "PBEsol against r²SCAN": {"on_each_member's_sign": {"agree": 2, "disagree": 0}, "on_each_pair's_order": {"agree": 1, "disagree": 0}, "mean_difference": -0.115, "mean_absolute_difference_as_percent_of_the_mean_size": 8.6, "mean_absolute_difference_in_changes_between_members_as_percent_of_their_mean_size": 10.9}}}]}